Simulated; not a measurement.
{"material": "amorphous SiO₂/largely crystalline HfO₂ with an oxide layer of 75% Ba and 25% Sr", "family": "dipole layers between amorphous silica and largely crystalline hafnia", "design": {"dopant": "Sr", "codopant": "Ba", "share": 75}, "added_cations_1e14_per_cm2": {"Ba": 5.44, "Sr": 1.81}, "method": "Learned potentials made this structure. NEP89 quenched the two films, and PET-MAD relaxed them, and then, with every mass set to 25 u, melted the middle of the stack at 5000 K, held it at 3200 K for 4.5 ps, cooled it to 1400 K in 9 ps and then to 100 K, and relaxed it. r²SCAN at 500 eV (PAW, Γ point, dipole correction) then relaxed it for up to 12 steps, towards 0.12 eV/Å. Atoms tagged 0 stayed where the potentials put them, and those tagged 2 moved as one body. The undoped stacks' and crystalline oxides' values were calculated beforehand in the DFT code, with the same PAW files. A threshold shift is the vacuum step of a blank, which is the same stack with a layer of HfO₂, less this stack's.", "check_against_measurements": "This method missed its check: for six elements, differences between mean shifts were 0.32 V off, where 0.25 was allowed and predicting no change gives 0.44. That supports a large change's direction, and not its size. The other quantities are unchecked. No measured shift was compared for Ba. Measured with Sr alone, in other stacks: the most negative of five caps of unknown dose (Kirsch et al., Applied Physics Letters, 2008), whose shifts were 0.25 to 0.6 V in size (Sivasubramani et al., VLSI Symposium 2007).", "limits": "There is no silicon channel, gate metal or fixed charge, and the layer was put at the interface by hand. The potentials have no explicit long-range electrostatics. PET-MAD's energies favour large dipoles more than r²SCAN's do, so it probably exaggerates differences between layers. The slab's free faces can set its gap. The melt's height is fixed by an assumed volume for each oxide, which the added thickness mostly repeats.", "note": "This is one small glass. Its step scatters from glass to glass by 0.6 to 1.2 V, depending on the layer, so only the mean of many is a prediction. A state's shares are as the DFT code divides it among the atoms, and another division would give other shares.", "zero_of_the_shifts": "The blank only adds HfO₂ to HfO₂, which should shift nothing, yet its vacuum step lies 0.26 ± 0.05 V from that of the stack with no layer, for an unknown cause. So the zero of these shifts is unsure by about that much, and those from the blank were mostly more negative than the measured ones.", "threshold_shift_of_all_cells_V": {"mean": -1.369, "standard_error": 0.078, "cells": 128, "mean_from_the_stack_with_no_layer": -1.104}, "r2SCAN": {"vacuum_step_hafnia_less_silica_eV": -1.633, "slab_gap_eV": 3.356, "highest_filled_state_shares": {"O": 0.95, "Si": 0.05, "Hf": 0.0, "Sr": 0.01, "Ba": 0.0}, "lowest_empty_state_shares": {"O": 0.41, "Si": 0.0, "Hf": 0.59, "Sr": 0.0, "Ba": 0.0}, "threshold_shift_V": 0.403, "largest_force_left_eV_per_angstrom": 0.069, "dopants": {"Ba": {"effective_coordination_number": 5.58, "oxygen_bond_angstrom": 2.711, "share_of_its_oxygens_on_Si": 0.44, "share_of_its_oxygens_on_Hf": 0.56}, "Sr": {"effective_coordination_number": 5.87, "oxygen_bond_angstrom": 2.602, "share_of_its_oxygens_on_Si": 0.82, "share_of_its_oxygens_on_Hf": 0.18}}, "Si_O_Si_bridges": 44, "oxygens_on_one_Si": 8, "O_O_bonds": 0}, "structure_from_the_learned_potentials": {"cell_angstrom": [10.5, 10.5, 30.0], "elements": "O Si O O Si Si O O O O O Si O Si O Si O O Si O O O O Si Si O Si O Si O Si O O O Si Si O O Si O O O Si O Si O Si Si Si O O O Si Si O O O Si O O O O O O O Si O O O O O O O O O Hf Hf O O O O O O O O Hf O O O O O O O Hf O O O O O O Hf Hf O O O O Hf O Hf Hf O O O Hf Hf O O O O Hf O O O Hf O Hf O O O Hf Hf Hf O Hf O Hf O Hf Hf Hf Hf O O Hf Sr O O Ba Sr Ba Ba Ba O O O O O Ba Ba O", "tags": "1000001100100110001011011011110010101011100100010011000011100010000010102122111222221221122212122111122111111221111212211121222222222211112211111111111111111111", "positions_angstrom": [[8.458, 9.336, 9.886], [5.124, 1.172, 6.486], [5.323, 3.706, 8.824], [8.865, 1.651, 6.189], [7.66, 2.62, 6.708], [10.136, 1.412, 7.159], [0.028, 3.146, 13.117], [4.881, 0.979, 12.785], [8.237, 4.099, 6.456], [4.528, 6.225, 8.83], [10.476, 8.227, 12.742], [8.641, 9.618, 8.316], [7.549, 8.554, 5.465], [3.445, 0.4, 12.309], [3.352, 0.942, 10.76], [0.167, 6.698, 8.85], [8.772, 8.165, 7.614], [3.753, 8.69, 9.291], [2.06, 0.541, 9.87], [9.89, 0.076, 8.038], [10.196, 3.942, 10.522], [2.277, 0.871, 13.28], [0.75, 8.021, 8.054], [9.658, 7.211, 11.854], [2.917, 8.591, 10.701], [2.434, 0.303, 8.35], [7.311, 8.741, 10.856], [8.042, 7.64, 11.815], [2.972, 5.464, 11.497], [3.298, 4.493, 10.242], [5.025, 7.752, 8.875], [9.002, 6.321, 5.646], [6.101, 1.811, 10.564], [10.246, 2.674, 8.188], [7.481, 1.643, 14.685], [6.013, 2.256, 9.021], [6.384, 0.767, 15.48], [3.163, 4.462, 7.427], [10.073, 2.453, 9.843], [1.512, 5.015, 12.095], [6.754, 9.978, 11.727], [3.552, 1.296, 6.106], [1.809, 5.321, 7.125], [2.704, 7.039, 11.073], [9.44, 5.14, 6.674], [1.423, 5.681, 8.678], [2.34, 0.419, 6.74], [0.01, 4.345, 12.062], [8.935, 7.883, 6.006], [7.305, 10.165, 7.592], [1.612, 9.554, 10.458], [7.59, 3.169, 15.26], [4.047, 4.688, 8.819], [1.264, 8.144, 6.505], [5.156, 1.198, 8.124], [0.493, 4.634, 6.404], [6.159, 7.983, 10.014], [6.299, 1.03, 11.965], [8.991, 1.58, 10.567], [9.471, 5.82, 8.152], [0.996, 1.225, 6.335], [10.416, 8.448, 5.601], [9.534, 5.646, 12.458], [2.024, 6.709, 6.258], [6.22, 2.295, 5.996], [6.49, 9.203, 6.543], [7.465, 2.416, 8.312], [5.609, 8.139, 7.399], [10.242, 7.061, 10.342], [2.268, 9.375, 6.218], [0.989, 1.66, 10.23], [5.518, 10.246, 5.809], [4.411, 4.954, 24.485], [0.66, 5.019, 20.868], [6.895, 10.203, 22.718], [8.37, 3.204, 24.105], [7.988, 3.019, 20.883], [5.83, 8.47, 20.886], [10.072, 9.718, 17.65], [1.645, 3.2, 22.719], [4.413, 8.452, 24.482], [6.892, 3.204, 22.722], [9.617, 3.212, 22.517], [4.413, 1.453, 24.482], [10.411, 1.8, 18.361], [5.78, 4.954, 23.012], [4.37, 10.205, 22.525], [1.043, 1.206, 20.834], [3.176, 5.692, 19.708], [1.645, 6.7, 22.721], [1.971, 1.448, 24.532], [9.665, 1.455, 24.471], [8.918, 0.842, 14.787], [0.532, 4.951, 23.004], [5.53, 9.466, 18.065], [7.225, 8.454, 24.533], [1.97, 4.948, 24.534], [7.269, 1.768, 13.017], [0.732, 8.638, 20.862], [9.147, 1.626, 20.572], [2.976, 4.259, 17.727], [0.535, 8.449, 23.002], [4.366, 6.706, 22.527], [5.649, 4.748, 20.857], [2.513, 3.117, 19.583], [4.117, 0.788, 20.017], [1.299, 8.787, 17.403], [8.035, 10.116, 19.347], [4.752, 7.603, 17.06], [0.535, 1.45, 23.001], [7.226, 1.452, 24.532], [6.099, 7.312, 15.739], [4.809, 3.353, 18.384], [10.065, 0.156, 19.462], [4.39, 2.878, 20.238], [1.971, 8.451, 24.533], [1.786, 10.158, 18.843], [6.894, 6.703, 22.723], [1.648, 10.201, 22.716], [1.545, 6.779, 20.303], [8.879, 5.592, 16.252], [3.216, 8.151, 20.392], [9.664, 4.956, 24.478], [0.452, 3.204, 19.669], [9.665, 8.452, 24.473], [8.371, 6.702, 24.106], [4.365, 3.209, 22.527], [9.618, 6.704, 22.517], [7.223, 4.953, 24.535], [3.116, 3.199, 24.111], [8.371, 10.202, 24.103], [5.782, 1.453, 23.011], [9.621, 10.204, 22.517], [3.117, 10.199, 24.108], [5.684, 6.732, 18.626], [0.224, 5.937, 16.639], [8.819, 4.048, 19.489], [4.792, 6.67, 20.361], [3.117, 6.699, 24.111], [5.783, 8.454, 23.01], [2.534, 10.119, 20.646], [0.881, 4.4, 17.994], [0.97, 7.102, 18.407], [6.153, 10.117, 19.823], [2.571, 3.467, 13.909], [1.191, 5.112, 15.217], [6.277, 1.791, 20.711], [10.31, 2.687, 15.9], [10.103, 0.617, 12.499], [7.929, 9.308, 16.39], [2.147, 7.424, 14.014], [7.271, 5.496, 14.102], [3.645, 5.921, 16.852], [0.449, 7.794, 15.885], [3.563, 9.236, 12.085], [3.127, 8.82, 16.473], [3.928, 5.326, 12.764], [4.177, 0.833, 16.721], [7.023, 4.689, 17.7], [2.803, 2.95, 16.297]]}, "structure_after_r2SCAN": {"cell_angstrom": [10.5, 10.5, 30.0], "elements": "O Si O O Si Si O O O O O Si O Si O Si O O Si O O O O Si Si O Si O Si O Si O O O Si Si O O Si O O O Si O Si O Si Si Si O O O Si Si O O O Si O O O O O O O Si O O O O O O O O O Hf Hf O O O O O O O O Hf O O O O O O O Hf O O O O O O Hf Hf O O O O Hf O Hf Hf O O O Hf Hf O O O O Hf O O O Hf O Hf O O O Hf Hf Hf O Hf O Hf O Hf Hf Hf Hf O O Hf Sr O O Ba Sr Ba Ba Ba O O O O O Ba Ba O", "tags": "1000001100100110001011011011110010101011100100010011000011100010000010102122111222221221122212122111122111111221111212211121222222222211112211111111111111111111", "positions_angstrom": [[8.45, 9.335, 9.884], [5.124, 1.172, 6.486], [5.323, 3.706, 8.824], [8.865, 1.651, 6.189], [7.66, 2.62, 6.708], [10.136, 1.412, 7.159], [0.056, 3.122, 13.06], [4.886, 0.957, 12.776], [8.237, 4.099, 6.456], [4.528, 6.225, 8.83], [10.506, 8.231, 12.717], [8.641, 9.618, 8.316], [7.549, 8.554, 5.465], [3.462, 0.36, 12.289], [3.373, 0.921, 10.748], [0.167, 6.698, 8.85], [8.772, 8.165, 7.614], [3.753, 8.69, 9.291], [2.07, 0.548, 9.868], [9.89, 0.076, 8.038], [10.183, 3.949, 10.5], [2.28, 0.816, 13.246], [0.75, 8.021, 8.054], [9.676, 7.213, 11.849], [2.904, 8.581, 10.681], [2.434, 0.303, 8.35], [7.314, 8.731, 10.857], [8.058, 7.632, 11.806], [2.974, 5.456, 11.445], [3.277, 4.458, 10.213], [5.025, 7.752, 8.875], [9.002, 6.321, 5.646], [6.105, 1.806, 10.559], [10.246, 2.674, 8.188], [7.564, 1.569, 14.616], [6.013, 2.256, 9.021], [6.487, 0.644, 15.371], [3.163, 4.462, 7.427], [10.087, 2.453, 9.84], [1.532, 5.005, 12.057], [6.768, 9.967, 11.745], [3.552, 1.296, 6.106], [1.809, 5.321, 7.125], [2.68, 7.027, 11.028], [9.44, 5.14, 6.674], [1.423, 5.681, 8.678], [2.34, 0.419, 6.74], [0.034, 4.339, 12.034], [8.935, 7.883, 6.006], [7.305, 10.165, 7.592], [1.61, 9.565, 10.46], [7.694, 3.055, 15.264], [4.047, 4.688, 8.819], [1.264, 8.144, 6.505], [5.156, 1.198, 8.124], [0.493, 4.634, 6.404], [6.151, 7.976, 10.026], [6.308, 1.023, 11.958], [9.018, 1.548, 10.539], [9.471, 5.82, 8.152], [0.996, 1.225, 6.335], [10.416, 8.448, 5.601], [9.566, 5.644, 12.437], [2.024, 6.709, 6.258], [6.22, 2.295, 5.996], [6.49, 9.203, 6.543], [7.465, 2.416, 8.312], [5.609, 8.139, 7.399], [10.246, 7.07, 10.333], [2.268, 9.375, 6.218], [1.024, 1.69, 10.219], [5.518, 10.246, 5.809], [4.586, 4.805, 24.263], [0.853, 4.887, 20.663], [7.07, 10.054, 22.496], [8.545, 3.054, 23.882], [8.196, 2.832, 20.69], [6.024, 8.316, 20.66], [10.258, 9.662, 17.399], [1.82, 3.051, 22.497], [4.588, 8.303, 24.26], [7.068, 3.055, 22.5], [9.793, 3.063, 22.295], [4.588, 1.304, 24.26], [10.581, 1.687, 18.203], [5.956, 4.805, 22.79], [4.546, 10.056, 22.303], [1.224, 1.085, 20.632], [3.333, 5.604, 19.431], [1.821, 6.551, 22.499], [2.146, 1.299, 24.31], [9.84, 1.306, 24.249], [8.994, 0.761, 14.623], [0.707, 4.802, 22.782], [5.681, 9.303, 17.857], [7.4, 8.305, 24.311], [2.145, 4.799, 24.312], [7.257, 1.817, 12.982], [0.882, 8.512, 20.64], [9.276, 1.39, 20.414], [3.169, 4.153, 17.528], [0.71, 8.3, 22.78], [4.542, 6.556, 22.304], [5.791, 4.618, 20.63], [2.726, 3.002, 19.398], [4.29, 0.639, 19.774], [1.444, 8.665, 17.193], [8.196, 9.957, 19.09], [4.926, 7.487, 16.834], [0.711, 1.3, 22.779], [7.401, 1.303, 24.31], [6.262, 7.216, 15.514], [4.987, 3.232, 18.162], [10.239, 0.013, 19.248], [4.599, 2.738, 20.014], [2.146, 8.302, 24.31], [1.958, 10.012, 18.643], [7.07, 6.554, 22.5], [1.823, 10.052, 22.494], [1.712, 6.655, 20.093], [9.012, 5.468, 16.088], [3.377, 8.018, 20.236], [9.839, 4.806, 24.256], [0.689, 3.091, 19.476], [9.841, 8.303, 24.251], [8.546, 6.552, 23.884], [4.541, 3.06, 22.305], [9.793, 6.555, 22.295], [7.399, 4.804, 24.313], [3.291, 3.05, 23.889], [8.547, 10.053, 23.88], [5.958, 1.304, 22.788], [9.796, 10.055, 22.295], [3.293, 10.05, 23.886], [5.842, 6.6, 18.402], [0.348, 5.827, 16.477], [9.035, 3.87, 19.323], [4.958, 6.541, 20.134], [3.292, 6.55, 23.889], [5.959, 8.305, 22.788], [2.715, 9.984, 20.435], [1.073, 4.284, 17.814], [1.102, 6.991, 18.217], [6.329, 9.961, 19.593], [2.661, 3.396, 13.782], [1.336, 5.021, 15.067], [6.452, 1.633, 20.487], [10.419, 2.574, 15.776], [10.18, 0.519, 12.415], [8.1, 9.182, 16.173], [2.297, 7.336, 13.925], [7.327, 5.334, 13.96], [3.839, 5.787, 16.606], [0.548, 7.676, 15.715], [3.582, 9.204, 12.056], [3.273, 8.673, 16.26], [3.968, 5.326, 12.678], [4.289, 0.709, 16.574], [7.218, 4.556, 17.58], [2.945, 2.83, 16.122]]}, "run_times": ["melt and quench of 2 cells with the learned potential PET-MAD, 64 runs (160 atoms): 3,698 to 8,943 s each on 4 vCPUs (AMD EPYC, Intel Xeon).", "r²SCAN relaxation, 128 runs (160 atoms): 133 to 767 s each on 16 vCPUs (AMD EPYC, Intel Xeon).", "HSE06 single point, 4 runs (160 atoms): 456 to 1,087 s each on 16 vCPUs (AMD EPYC, Intel Xeon)."]}